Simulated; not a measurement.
{"material": "amorphous In₀.₅Ta₀.₅O₁.₇₁N₀.₁₉ on 4H-SiC", "family": "amorphous insulators on GaN and silicon carbide", "design": {"channel": "4H-SiC", "host": "In", "guest": "Ta", "share": 0.5, "nitrogen": 0.1}, "what": "one periodic stack of amorphous In₀.₅Ta₀.₅O₁.₇₁N₀.₁₉ and 4H-SiC(0001), with two interfaces", "formula": "In17Ta17C120H24N8O68Si120", "method": "Quenched from the melt with the learned potential PET-MAD, and partly relaxed in r²SCAN with the channel's inner planes held. The barriers use this stack's line-up, HSE06 edges for the channel, and dielectric-dependent PBE0 edges for the vibrating glass. The channel is two mirrored halves, whose backs are capped with hydrogen and face each other across a gap.", "check_against_measurements": {"summary": "Barriers for holes were compared with 18 photoemission values from three groups, mostly of simple oxides on GaN. A change of insulator within one group's values was 0.63 eV off, against 1.03 eV for predicting no change, but among the metal oxides alone it was hardly better than predicting no change. Barriers for electrons failed the same check (1.6 eV off, no better than no change), and oxynitrides, the interface's own dipole and the other properties are unchecked.", "properties": {"barrier for holes": {"bar": "missed, with an error in a change of 0.63 eV, where 0.5 was allowed and predicting no change gives 1.03", "least_change_taken_as_resolved": "0.65 eV"}}, "failed": {"barrier for electrons": "an error in a change of 1.63 eV, against a bar of 0.50 and 1.60 for predicting no change"}}, "caveats": ["By our own rule, a cell is partly crystallised if its cations' strongest Bragg peak is over half a perfect crystal's. Glassy ones have 0.15 to 0.4 of it, and some lie between.", "The hybrid's gaps of these glasses can miss those of real films by about 2 eV either way. Silica's is 9.9 eV against a measured 8.9 (Afanas'ev and Stesmans, 2000), and MgO's barriers on GaN are 2.3 eV for holes and 0.1 for electrons, against a measured 1.2 and 2.8 (Supardan and colleagues, 2019)."], "caution": "Some of these results are doubtful; see the notes after them.", "quench_ps": 13.8, "partly_crystallised": false, "strongest_bragg_peak_of_the_cations": 0.232, "barriers_ev": {"electrons": -0.192, "holes": 1.208}, "r2scan_gap_at_one_k_point_ev": 0.025, "largest_force_left_ev_angstrom": 0.31, "structure_from_learned_potential": {"lattice_angstrom": [[9.228, 5.328, 0.0], [-9.228, 5.328, 0.0], [0.0, 0.0, 45.498]], "sites_fractional": [["Si", 0.9948, 0.5007, 0.6019], ["Si", 0.1658, 0.8352, 0.6049], ["Si", 0.9964, 0.0036, 0.6035], ["Si", 0.1683, 0.3382, 0.6023], ["Si", 0.3308, 0.6672, 0.6036], ["Si", 0.3331, 0.1738, 0.6029], ["Si", 0.4991, 0.5021, 0.5997], ["Si", 0.6692, 0.8396, 0.6014], ["Si", 0.4987, 0.0036, 0.605], ["Si", 0.6632, 0.3337, 0.6017], ["Si", 0.8318, 0.6653, 0.6038], ["Si", 0.8312, 0.1667, 0.6021], ["C", 0.1647, 0.6683, 0.5889], ["C", 0.3326, 0.0039, 0.59], ["C", 0.1645, 0.1689, 0.5889], ["C", 0.3322, 0.5029, 0.5875], ["C", 0.4985, 0.8363, 0.5896], ["C", 0.4981, 0.3352, 0.587], ["C", 0.6676, 0.6704, 0.5883], ["C", 0.8334, 0.0033, 0.5872], ["C", 0.6647, 0.1663, 0.5886], ["C", 0.8305, 0.5008, 0.5877], ["C", 0.9991, 0.8358, 0.5901], ["C", 0.9994, 0.3346, 0.5887], ["Si", 0.1664, 0.6673, 0.5477], ["Si", 0.3332, 0.0006, 0.5482], ["Si", 0.1662, 0.1667, 0.5475], ["Si", 0.3327, 0.5006, 0.5468], ["Si", 0.4993, 0.8341, 0.5478], ["Si", 0.4995, 0.3331, 0.5466], ["Si", 0.6674, 0.6675, 0.5471], ["Si", 0.8335, 0.0006, 0.5467], ["Si", 0.6659, 0.1659, 0.5474], ["Si", 0.8329, 0.5005, 0.547], ["Si", 0.0, 0.8337, 0.5482], ["Si", 0.9999, 0.3335, 0.5473], ["C", 0.1667, 0.5, 0.5333], ["C", 0.3333, 0.8333, 0.5333], ["C", 0.1667, 1.0, 0.5333], ["C", 0.3333, 0.3333, 0.5333], ["C", 0.5, 0.6667, 0.5333], ["C", 0.5, 0.1667, 0.5333], ["C", 0.6667, 0.5, 0.5333], ["C", 0.8333, 0.8333, 0.5333], ["C", 0.6667, 1.0, 0.5333], ["C", 0.8333, 0.3333, 0.5333], ["C", 0.0, 0.6667, 0.5333], ["C", 0.0, 0.1667, 0.5333], ["Si", 0.1667, 0.5, 0.4916], ["Si", 0.3333, 0.8333, 0.4916], ["Si", 0.1667, 1.0, 0.4916], ["Si", 0.3333, 0.3333, 0.4916], ["Si", 0.5, 0.6667, 0.4916], ["Si", 0.5, 0.1667, 0.4916], ["Si", 0.6667, 0.5, 0.4916], ["Si", 0.8333, 0.8333, 0.4916], ["Si", 0.6667, 1.0, 0.4916], ["Si", 0.8333, 0.3333, 0.4916], ["Si", 0.0, 0.6667, 0.4916], ["Si", 0.0, 0.1667, 0.4916], ["C", 0.1667, 0.6667, 0.4778], ["C", 0.3333, 0.0, 0.4778], ["C", 0.1667, 0.1667, 0.4778], ["C", 0.3333, 0.5, 0.4778], ["C", 0.5, 0.8333, 0.4778], ["C", 0.5, 0.3333, 0.4778], ["C", 0.6667, 0.6667, 0.4778], ["C", 0.8333, 0.0, 0.4778], ["C", 0.6667, 0.1667, 0.4778], ["C", 0.8333, 0.5, 0.4778], ["C", 0.0, 0.8333, 0.4778], ["C", 0.0, 0.3333, 0.4778], ["Si", 0.1667, 0.6667, 0.4363], ["Si", 0.3333, 0.0, 0.4363], ["Si", 0.1667, 0.1667, 0.4363], ["Si", 0.3333, 0.5, 0.4363], ["Si", 0.5, 0.8333, 0.4363], ["Si", 0.5, 0.3333, 0.4363], ["Si", 0.6667, 0.6667, 0.4363], ["Si", 0.8333, 0.0, 0.4363], ["Si", 0.6667, 0.1667, 0.4363], ["Si", 0.8333, 0.5, 0.4363], ["Si", 0.0, 0.8333, 0.4363], ["Si", 0.0, 0.3333, 0.4363], ["C", 1.0, 0.5, 0.4226], ["C", 0.1667, 0.8333, 0.4226], ["C", 0.0, 0.0, 0.4226], ["C", 0.1667, 0.3333, 0.4226], ["C", 0.3333, 0.6667, 0.4226], ["C", 0.3333, 0.1667, 0.4226], ["C", 0.5, 0.5, 0.4226], ["C", 0.6667, 0.8333, 0.4226], ["C", 0.5, 1.0, 0.4226], ["C", 0.6667, 0.3333, 0.4226], ["C", 0.8333, 0.6667, 0.4226], ["C", 0.8333, 0.1667, 0.4226], ["Si", 1.0, 0.5, 0.381], ["Si", 0.1667, 0.8333, 0.381], ["Si", 0.0, 0.0, 0.381], ["Si", 0.1667, 0.3333, 0.381], ["Si", 0.3333, 0.6667, 0.381], ["Si", 0.3333, 0.1667, 0.381], ["Si", 0.5, 0.5, 0.381], ["Si", 0.6667, 0.8333, 0.381], ["Si", 0.5, 1.0, 0.381], ["Si", 0.6667, 0.3333, 0.381], ["Si", 0.8333, 0.6667, 0.381], ["Si", 0.8333, 0.1667, 0.381], ["C", 0.1667, 0.6667, 0.3671], ["C", 0.3333, 0.0, 0.3671], ["C", 0.1667, 0.1667, 0.3671], ["C", 0.3333, 0.5, 0.3671], ["C", 0.5, 0.8333, 0.3671], ["C", 0.5, 0.3333, 0.3671], ["C", 0.6667, 0.6667, 0.3671], ["C", 0.8333, 0.0, 0.3671], ["C", 0.6667, 0.1667, 0.3671], ["C", 0.8333, 0.5, 0.3671], ["C", 0.0, 0.8333, 0.3671], ["C", 0.0, 0.3333, 0.3671], ["H", 0.1667, 0.6667, 0.3436], ["H", 0.3333, 0.0, 0.3436], ["H", 0.1667, 0.1667, 0.3436], ["H", 0.3333, 0.5, 0.3436], ["H", 0.5, 0.8333, 0.3436], ["H", 0.5, 0.3333, 0.3436], ["H", 0.6667, 0.6667, 0.3436], ["H", 0.8333, 0.0, 0.3436], ["H", 0.6667, 0.1667, 0.3436], ["H", 0.8333, 0.5, 0.3436], ["H", 0.0, 0.8333, 0.3436], ["H", 0.0, 0.3333, 0.3436], ["Si", 0.0024, 0.5017, 0.9999], ["Si", 0.1682, 0.8368, 0.0006], ["Si", 0.9984, 0.0005, 0.9992], ["Si", 0.169, 0.3365, 0.001], ["Si", 0.3358, 0.6694, 0.9986], ["Si", 0.336, 0.1727, 0.0007], ["Si", 0.5028, 0.5021, 0.9999], ["Si", 0.6699, 0.8381, 0.9992], ["Si", 0.4976, 0.0011, 0.9994], ["Si", 0.6665, 0.3346, 0.9997], ["Si", 0.8375, 0.668, 0.9978], ["Si", 0.8386, 0.1703, 0.9992], ["C", 0.1682, 0.6688, 0.0134], ["C", 0.3346, 0.0036, 0.0145], ["C", 0.1658, 0.1673, 0.0135], ["C", 0.3362, 0.503, 0.0136], ["C", 0.5022, 0.8363, 0.0132], ["C", 0.5024, 0.3367, 0.0148], ["C", 0.6703, 0.6705, 0.0124], ["C", 0.8344, 0.0028, 0.0138], ["C", 0.6683, 0.1671, 0.0125], ["C", 0.835, 0.5013, 0.0132], ["C", 0.0004, 0.8353, 0.0134], ["C", 0.0016, 0.3358, 0.0144], ["Si", 0.1669, 0.6669, 0.055], ["Si", 0.3337, 0.0006, 0.0554], ["Si", 0.1662, 0.1664, 0.0551], ["Si", 0.334, 0.5007, 0.0551], ["Si", 0.5004, 0.8338, 0.0548], ["Si", 0.5005, 0.334, 0.0555], ["Si", 0.6675, 0.6675, 0.0545], ["Si", 0.8334, 0.0004, 0.0551], ["Si", 0.667, 0.1666, 0.0547], ["Si", 0.8336, 0.5005, 0.0548], ["Si", 0.9997, 0.8336, 0.0549], ["Si", 0.9999, 0.3336, 0.0554], ["C", 0.1667, 0.5, 0.0691], ["C", 0.3333, 0.8333, 0.0691], ["C", 0.1667, 1.0, 0.0691], ["C", 0.3333, 0.3333, 0.0691], ["C", 0.5, 0.6667, 0.0691], ["C", 0.5, 0.1667, 0.0691], ["C", 0.6667, 0.5, 0.0691], ["C", 0.8333, 0.8333, 0.0691], ["C", 0.6667, 1.0, 0.0691], ["C", 0.8333, 0.3333, 0.0691], ["C", 0.0, 0.6667, 0.0691], ["C", 0.0, 0.1667, 0.0691], ["Si", 0.1667, 0.5, 0.1107], ["Si", 0.3333, 0.8333, 0.1107], ["Si", 0.1667, 1.0, 0.1107], ["Si", 0.3333, 0.3333, 0.1107], ["Si", 0.5, 0.6667, 0.1107], ["Si", 0.5, 0.1667, 0.1107], ["Si", 0.6667, 0.5, 0.1107], ["Si", 0.8333, 0.8333, 0.1107], ["Si", 0.6667, 1.0, 0.1107], ["Si", 0.8333, 0.3333, 0.1107], ["Si", 0.0, 0.6667, 0.1107], ["Si", 0.0, 0.1667, 0.1107], ["C", 0.1667, 0.6667, 0.1245], ["C", 0.3333, 0.0, 0.1245], ["C", 0.1667, 0.1667, 0.1245], ["C", 0.3333, 0.5, 0.1245], ["C", 0.5, 0.8333, 0.1245], ["C", 0.5, 0.3333, 0.1245], ["C", 0.6667, 0.6667, 0.1245], ["C", 0.8333, 0.0, 0.1245], ["C", 0.6667, 0.1667, 0.1245], ["C", 0.8333, 0.5, 0.1245], ["C", 0.0, 0.8333, 0.1245], ["C", 0.0, 0.3333, 0.1245], ["Si", 0.1667, 0.6667, 0.166], ["Si", 0.3333, 0.0, 0.166], ["Si", 0.1667, 0.1667, 0.166], ["Si", 0.3333, 0.5, 0.166], ["Si", 0.5, 0.8333, 0.166], ["Si", 0.5, 0.3333, 0.166], ["Si", 0.6667, 0.6667, 0.166], ["Si", 0.8333, 0.0, 0.166], ["Si", 0.6667, 0.1667, 0.166], ["Si", 0.8333, 0.5, 0.166], ["Si", 0.0, 0.8333, 0.166], ["Si", 0.0, 0.3333, 0.166], ["C", 1.0, 0.5, 0.1797], ["C", 0.1667, 0.8333, 0.1797], ["C", 0.0, 0.0, 0.1797], ["C", 0.1667, 0.3333, 0.1797], ["C", 0.3333, 0.6667, 0.1797], ["C", 0.3333, 0.1667, 0.1797], ["C", 0.5, 0.5, 0.1797], ["C", 0.6667, 0.8333, 0.1797], ["C", 0.5, 1.0, 0.1797], ["C", 0.6667, 0.3333, 0.1797], ["C", 0.8333, 0.6667, 0.1797], ["C", 0.8333, 0.1667, 0.1797], ["Si", 1.0, 0.5, 0.2214], ["Si", 0.1667, 0.8333, 0.2214], ["Si", 0.0, 0.0, 0.2214], ["Si", 0.1667, 0.3333, 0.2214], ["Si", 0.3333, 0.6667, 0.2214], ["Si", 0.3333, 0.1667, 0.2214], ["Si", 0.5, 0.5, 0.2214], ["Si", 0.6667, 0.8333, 0.2214], ["Si", 0.5, 1.0, 0.2214], ["Si", 0.6667, 0.3333, 0.2214], ["Si", 0.8333, 0.6667, 0.2214], ["Si", 0.8333, 0.1667, 0.2214], ["C", 0.1667, 0.6667, 0.2352], ["C", 0.3333, 0.0, 0.2352], ["C", 0.1667, 0.1667, 0.2352], ["C", 0.3333, 0.5, 0.2352], ["C", 0.5, 0.8333, 0.2352], ["C", 0.5, 0.3333, 0.2352], ["C", 0.6667, 0.6667, 0.2352], ["C", 0.8333, 0.0, 0.2352], ["C", 0.6667, 0.1667, 0.2352], ["C", 0.8333, 0.5, 0.2352], ["C", 0.0, 0.8333, 0.2352], ["C", 0.0, 0.3333, 0.2352], ["H", 0.1667, 0.6667, 0.2587], ["H", 0.3333, 0.0, 0.2587], ["H", 0.1667, 0.1667, 0.2587], ["H", 0.3333, 0.5, 0.2587], ["H", 0.5, 0.8333, 0.2587], ["H", 0.5, 0.3333, 0.2587], ["H", 0.6667, 0.6667, 0.2587], ["H", 0.8333, 0.0, 0.2587], ["H", 0.6667, 0.1667, 0.2587], ["H", 0.8333, 0.5, 0.2587], ["H", 0.0, 0.8333, 0.2587], ["H", 0.0, 0.3333, 0.2587], ["Ta", 0.513, 0.3543, 0.9373], ["O", 0.0658, 0.0734, 0.7897], ["O", 0.4933, 0.5035, 0.6354], ["O", 0.1671, 0.8327, 0.6402], ["Ta", 0.2143, 0.4342, 0.8297], ["O", 0.1824, 0.3524, 0.6383], ["O", 0.0713, 0.608, 0.6866], ["O", 0.7777, 0.3854, 0.6865], ["Ta", 0.0305, 0.3492, 0.9374], ["Ta", 0.0842, 0.1499, 0.7183], ["Ta", 0.1846, 0.8598, 0.8835], ["O", 0.6765, 0.4463, 0.9131], ["O", 0.5524, 0.0096, 0.8181], ["In", 0.7779, 0.7938, 0.85], ["In", 0.6084, 0.4694, 0.7202], ["O", 0.9769, 0.9942, 0.9634], ["N", 0.707, 0.4993, 0.8004], ["O", 0.6806, 0.0102, 0.9167], ["Ta", 0.8849, 0.5843, 0.6755], ["O", 0.7089, 0.577, 0.8582], ["O", 0.126, 0.2882, 0.7493], ["O", 0.6786, 0.8555, 0.9626], ["O", 0.0173, 0.6953, 0.894], ["O", 0.3909, 0.3706, 0.9078], ["In", 0.2826, 0.7782, 0.6693], ["O", 0.8582, 0.0185, 0.8542], ["O", 0.8256, 0.3659, 0.8187], ["O", 0.8874, 0.3721, 0.9156], ["O", 0.8994, 0.0477, 0.7432], ["O", 0.4763, 0.9934, 0.9632], ["O", 0.8475, 0.6701, 0.9625], ["O", 0.3745, 0.5755, 0.8542], ["In", 0.0621, 0.102, 0.8767], ["O", 0.8314, 0.1584, 0.6379], ["O", 0.3409, 0.6725, 0.9636], ["N", 0.5566, 0.1058, 0.7174], ["O", 0.4947, 0.0044, 0.6411], ["N", 0.2643, 0.9666, 0.787], ["O", 0.6487, 0.3274, 0.6363], ["In", 0.5669, 0.1846, 0.6703], ["O", 0.0207, 0.6672, 0.7819], ["In", 0.0345, 0.3825, 0.6668], ["In", 0.887, 0.567, 0.9294], ["N", 0.6888, 0.8741, 0.6932], ["O", 0.2004, 0.3018, 0.6908], ["O", 0.4891, 0.6802, 0.9075], ["Ta", 0.8571, 0.4774, 0.7819], ["N", 0.3439, 0.1822, 0.9632], ["O", 0.6283, 0.6479, 0.7472], ["O", 0.0034, 0.4915, 0.9635], ["Ta", 0.3091, 0.0161, 0.9409], ["O", 0.3369, 0.2046, 0.6382], ["O", 0.1689, 0.9948, 0.9126], ["In", 0.2261, 0.7493, 0.804], ["O", 0.6313, 0.8833, 0.7502], ["O", 0.6889, 0.8561, 0.6371], ["O", 0.1379, 0.5516, 0.8229], ["In", 0.6578, 0.6808, 0.6646], ["O", 0.4715, 0.3393, 0.7536], ["In", 0.6819, 0.204, 0.9087], ["Ta", 0.0446, 0.8901, 0.7878], ["O", 0.4686, 0.2942, 0.6888], ["N", 0.8227, 0.6501, 0.6409], ["O", 0.2051, 0.0791, 0.7271], ["O", 0.1783, 0.4852, 0.9123], ["O", 0.4771, 0.1645, 0.9172], ["O", 0.9896, 0.172, 0.9153], ["Ta", 0.9776, 0.1884, 0.7781], ["O", 0.1835, 0.0163, 0.8585], ["N", 0.9149, 0.2003, 0.6937], ["O", 0.6293, 0.7559, 0.8129], ["O", 0.9813, 0.016, 0.6388], ["O", 0.3273, 0.6598, 0.6389], ["Ta", 0.6811, 0.4089, 0.8399], ["O", 0.4753, 0.5345, 0.6888], ["O", 0.485, 0.2796, 0.835], ["O", 0.856, 0.8807, 0.9037], ["In", 0.5048, 0.8832, 0.712], ["O", 0.508, 0.4915, 0.9641], ["Ta", 0.3633, 0.3609, 0.666], ["O", 0.6572, 0.3347, 0.9641], ["In", 0.3724, 0.0597, 0.8283], ["O", 0.6977, 0.2485, 0.864], ["O", 0.9253, 0.8288, 0.7544], ["O", 0.9017, 0.3199, 0.7654], ["In", 0.3952, 0.1203, 0.7477], ["O", 0.9591, 0.9708, 0.6952], ["In", 0.7842, 0.1539, 0.8359], ["Ta", 0.8404, 0.9842, 0.9337], ["O", 0.9758, 0.49, 0.6372], ["O", 0.3296, 0.8742, 0.9101], ["In", 0.5318, 0.5138, 0.7842], ["O", 0.1775, 0.8531, 0.9648], ["O", 0.7845, 0.0574, 0.7937], ["O", 0.9482, 0.8178, 0.8225], ["O", 0.271, 0.8413, 0.8478], ["In", 0.7869, 0.2571, 0.7242], ["Ta", 0.3458, 0.5077, 0.8933], ["Ta", 0.8457, 0.0219, 0.668], ["O", 0.0238, 0.2696, 0.817], ["In", 0.4848, 0.8289, 0.9355], ["O", 0.7718, 0.439, 0.7443], ["Ta", 0.776, 0.8289, 0.7297], ["Ta", 0.5861, 0.8808, 0.7923], ["N", 0.7951, 0.6649, 0.7012], ["O", 0.8599, 0.1782, 0.9629], ["O", 0.3945, 0.7643, 0.7807], ["O", 0.3291, 0.4417, 0.7992], ["O", 0.1605, 0.3413, 0.9653], ["O", 0.1849, 0.3209, 0.8659]]}, "structure_after_r2scan": {"lattice_angstrom": [[9.228, 5.328, 0.0], [-9.228, 5.328, 0.0], [0.0, 0.0, 45.498]], "sites_fractional": [["Si", 0.9987, 0.5004, 0.6025], ["Si", 0.1675, 0.835, 0.6039], ["Si", 0.998, 0.9999, 0.6027], ["Si", 0.1683, 0.3346, 0.6027], ["Si", 0.3316, 0.666, 0.6036], ["Si", 0.3345, 0.1691, 0.6024], ["Si", 0.4979, 0.4974, 0.5997], ["Si", 0.6676, 0.8349, 0.6011], ["Si", 0.4992, 0.0012, 0.6043], ["Si", 0.6674, 0.3363, 0.6026], ["Si", 0.8328, 0.6671, 0.6035], ["Si", 0.8298, 0.161, 0.6018], ["C", 0.1649, 0.6661, 0.5888], ["C", 0.333, 0.0009, 0.5891], ["C", 0.1652, 0.1662, 0.5889], ["C", 0.3313, 0.4998, 0.5879], ["C", 0.4983, 0.8336, 0.5893], ["C", 0.5002, 0.3321, 0.5872], ["C", 0.6657, 0.666, 0.5881], ["C", 0.8326, 0.9988, 0.5871], ["C", 0.6654, 0.166, 0.589], ["C", 0.8332, 0.4996, 0.5882], ["C", 0.9993, 0.8334, 0.5892], ["C", 0.9986, 0.3312, 0.5893], ["Si", 0.1666, 0.6669, 0.5476], ["Si", 0.3337, 0.0004, 0.5477], ["Si", 0.1666, 0.1667, 0.5474], ["Si", 0.3327, 0.5003, 0.5469], ["Si", 0.4996, 0.8338, 0.5476], ["Si", 0.5004, 0.3328, 0.5466], ["Si", 0.6671, 0.667, 0.5469], ["Si", 0.8336, 0.0002, 0.5466], ["Si", 0.6662, 0.1667, 0.5475], ["Si", 0.8336, 0.5011, 0.5471], ["Si", 0.0003, 0.8335, 0.5476], ["Si", 0.0002, 0.3333, 0.5475], ["C", 0.1667, 0.5, 0.5333], ["C", 0.3333, 0.8333, 0.5333], ["C", 0.1667, 1.0, 0.5333], ["C", 0.3333, 0.3333, 0.5333], ["C", 0.5, 0.6667, 0.5333], ["C", 0.5, 0.1667, 0.5333], ["C", 0.6667, 0.5, 0.5333], ["C", 0.8333, 0.8333, 0.5333], ["C", 0.6667, 1.0, 0.5333], ["C", 0.8333, 0.3333, 0.5333], ["C", 0.0, 0.6667, 0.5333], ["C", 0.0, 0.1667, 0.5333], ["Si", 0.1667, 0.5, 0.4916], ["Si", 0.3333, 0.8333, 0.4916], ["Si", 0.1667, 1.0, 0.4916], ["Si", 0.3333, 0.3333, 0.4916], ["Si", 0.5, 0.6667, 0.4916], ["Si", 0.5, 0.1667, 0.4916], ["Si", 0.6667, 0.5, 0.4916], ["Si", 0.8333, 0.8333, 0.4916], ["Si", 0.6667, 1.0, 0.4916], ["Si", 0.8333, 0.3333, 0.4916], ["Si", 0.0, 0.6667, 0.4916], ["Si", 0.0, 0.1667, 0.4916], ["C", 0.1667, 0.6667, 0.4778], ["C", 0.3333, 0.0, 0.4778], ["C", 0.1667, 0.1667, 0.4778], ["C", 0.3333, 0.5, 0.4778], ["C", 0.5, 0.8333, 0.4778], ["C", 0.5, 0.3333, 0.4778], ["C", 0.6667, 0.6667, 0.4778], ["C", 0.8333, 0.0, 0.4778], ["C", 0.6667, 0.1667, 0.4778], ["C", 0.8333, 0.5, 0.4778], ["C", 0.0, 0.8333, 0.4778], ["C", 0.0, 0.3333, 0.4778], ["Si", 0.1667, 0.6667, 0.4363], ["Si", 0.3333, 0.0, 0.4363], ["Si", 0.1667, 0.1667, 0.4363], ["Si", 0.3333, 0.5, 0.4363], ["Si", 0.5, 0.8333, 0.4363], ["Si", 0.5, 0.3333, 0.4363], ["Si", 0.6667, 0.6667, 0.4363], ["Si", 0.8333, 0.0, 0.4363], ["Si", 0.6667, 0.1667, 0.4363], ["Si", 0.8333, 0.5, 0.4363], ["Si", 0.0, 0.8333, 0.4363], ["Si", 0.0, 0.3333, 0.4363], ["C", 1.0, 0.5, 0.4226], ["C", 0.1667, 0.8333, 0.4226], ["C", 0.0, 0.0, 0.4226], ["C", 0.1667, 0.3333, 0.4226], ["C", 0.3333, 0.6667, 0.4226], ["C", 0.3333, 0.1667, 0.4226], ["C", 0.5, 0.5, 0.4226], ["C", 0.6667, 0.8333, 0.4226], ["C", 0.5, 1.0, 0.4226], ["C", 0.6667, 0.3333, 0.4226], ["C", 0.8333, 0.6667, 0.4226], ["C", 0.8333, 0.1667, 0.4226], ["Si", 1.0, 0.5, 0.381], ["Si", 0.1667, 0.8333, 0.381], ["Si", 0.0, 0.0, 0.381], ["Si", 0.1667, 0.3333, 0.381], ["Si", 0.3333, 0.6667, 0.381], ["Si", 0.3333, 0.1667, 0.381], ["Si", 0.5, 0.5, 0.381], ["Si", 0.6667, 0.8333, 0.381], ["Si", 0.5, 1.0, 0.381], ["Si", 0.6667, 0.3333, 0.381], ["Si", 0.8333, 0.6667, 0.381], ["Si", 0.8333, 0.1667, 0.381], ["C", 0.1667, 0.6667, 0.3671], ["C", 0.3333, 0.0, 0.3671], ["C", 0.1667, 0.1667, 0.3671], ["C", 0.3333, 0.5, 0.3671], ["C", 0.5, 0.8333, 0.3671], ["C", 0.5, 0.3333, 0.3671], ["C", 0.6667, 0.6667, 0.3671], ["C", 0.8333, 0.0, 0.3671], ["C", 0.6667, 0.1667, 0.3671], ["C", 0.8333, 0.5, 0.3671], ["C", 0.0, 0.8333, 0.3671], ["C", 0.0, 0.3333, 0.3671], ["H", 0.1667, 0.6667, 0.3436], ["H", 0.3333, 0.0, 0.3436], ["H", 0.1667, 0.1667, 0.3436], ["H", 0.3333, 0.5, 0.3436], ["H", 0.5, 0.8333, 0.3436], ["H", 0.5, 0.3333, 0.3436], ["H", 0.6667, 0.6667, 0.3436], ["H", 0.8333, 0.0, 0.3436], ["H", 0.6667, 0.1667, 0.3436], ["H", 0.8333, 0.5, 0.3436], ["H", 0.0, 0.8333, 0.3436], ["H", 0.0, 0.3333, 0.3436], ["Si", 0.0016, 0.5, 0.9999], ["Si", 0.1686, 0.8361, 0.0005], ["Si", 0.9997, 0.0002, 0.0006], ["Si", 0.1676, 0.3351, 0.0007], ["Si", 0.3349, 0.6671, 0.999], ["Si", 0.3359, 0.1702, 0.0006], ["Si", 0.5015, 0.4998, 0.0002], ["Si", 0.6693, 0.8349, 1.0], ["Si", 0.4979, 0.9988, 0.9994], ["Si", 0.6668, 0.3343, 1.0], ["Si", 0.8377, 0.6674, 0.9986], ["Si", 0.8368, 0.1678, 0.9996], ["C", 0.1672, 0.6672, 0.0133], ["C", 0.3346, 0.0014, 0.0146], ["C", 0.1666, 0.1672, 0.0138], ["C", 0.3346, 0.5004, 0.0138], ["C", 0.5013, 0.8338, 0.0134], ["C", 0.5014, 0.3344, 0.0149], ["C", 0.6689, 0.6675, 0.013], ["C", 0.8334, 0.0006, 0.0143], ["C", 0.6671, 0.1656, 0.0126], ["C", 0.8346, 0.4997, 0.0136], ["C", 0.0009, 0.834, 0.0139], ["C", 0.0002, 0.3338, 0.0144], ["Si", 0.1669, 0.6669, 0.0549], ["Si", 0.334, 0.0006, 0.0554], ["Si", 0.167, 0.1669, 0.0552], ["Si", 0.3339, 0.5004, 0.0551], ["Si", 0.5005, 0.8337, 0.0549], ["Si", 0.5005, 0.3338, 0.0555], ["Si", 0.6675, 0.6671, 0.0547], ["Si", 0.8334, 0.0004, 0.0553], ["Si", 0.6669, 0.1665, 0.0546], ["Si", 0.8339, 0.5004, 0.0549], ["Si", 0.0003, 0.8335, 0.0551], ["Si", 1.0, 0.3336, 0.0554], ["C", 0.1667, 0.5, 0.0691], ["C", 0.3333, 0.8333, 0.0691], ["C", 0.1667, 1.0, 0.0691], ["C", 0.3333, 0.3333, 0.0691], ["C", 0.5, 0.6667, 0.0691], ["C", 0.5, 0.1667, 0.0691], ["C", 0.6667, 0.5, 0.0691], ["C", 0.8333, 0.8333, 0.0691], ["C", 0.6667, 1.0, 0.0691], ["C", 0.8333, 0.3333, 0.0691], ["C", 0.0, 0.6667, 0.0691], ["C", 0.0, 0.1667, 0.0691], ["Si", 0.1667, 0.5, 0.1107], ["Si", 0.3333, 0.8333, 0.1107], ["Si", 0.1667, 1.0, 0.1107], ["Si", 0.3333, 0.3333, 0.1107], ["Si", 0.5, 0.6667, 0.1107], ["Si", 0.5, 0.1667, 0.1107], ["Si", 0.6667, 0.5, 0.1107], ["Si", 0.8333, 0.8333, 0.1107], ["Si", 0.6667, 1.0, 0.1107], ["Si", 0.8333, 0.3333, 0.1107], ["Si", 0.0, 0.6667, 0.1107], ["Si", 0.0, 0.1667, 0.1107], ["C", 0.1667, 0.6667, 0.1245], ["C", 0.3333, 0.0, 0.1245], ["C", 0.1667, 0.1667, 0.1245], ["C", 0.3333, 0.5, 0.1245], ["C", 0.5, 0.8333, 0.1245], ["C", 0.5, 0.3333, 0.1245], ["C", 0.6667, 0.6667, 0.1245], ["C", 0.8333, 0.0, 0.1245], ["C", 0.6667, 0.1667, 0.1245], ["C", 0.8333, 0.5, 0.1245], ["C", 0.0, 0.8333, 0.1245], ["C", 0.0, 0.3333, 0.1245], ["Si", 0.1667, 0.6667, 0.166], ["Si", 0.3333, 0.0, 0.166], ["Si", 0.1667, 0.1667, 0.166], ["Si", 0.3333, 0.5, 0.166], ["Si", 0.5, 0.8333, 0.166], ["Si", 0.5, 0.3333, 0.166], ["Si", 0.6667, 0.6667, 0.166], ["Si", 0.8333, 0.0, 0.166], ["Si", 0.6667, 0.1667, 0.166], ["Si", 0.8333, 0.5, 0.166], ["Si", 0.0, 0.8333, 0.166], ["Si", 0.0, 0.3333, 0.166], ["C", 1.0, 0.5, 0.1797], ["C", 0.1667, 0.8333, 0.1797], ["C", 0.0, 0.0, 0.1797], ["C", 0.1667, 0.3333, 0.1797], ["C", 0.3333, 0.6667, 0.1797], ["C", 0.3333, 0.1667, 0.1797], ["C", 0.5, 0.5, 0.1797], ["C", 0.6667, 0.8333, 0.1797], ["C", 0.5, 1.0, 0.1797], ["C", 0.6667, 0.3333, 0.1797], ["C", 0.8333, 0.6667, 0.1797], ["C", 0.8333, 0.1667, 0.1797], ["Si", 1.0, 0.5, 0.2214], ["Si", 0.1667, 0.8333, 0.2214], ["Si", 0.0, 0.0, 0.2214], ["Si", 0.1667, 0.3333, 0.2214], ["Si", 0.3333, 0.6667, 0.2214], ["Si", 0.3333, 0.1667, 0.2214], ["Si", 0.5, 0.5, 0.2214], ["Si", 0.6667, 0.8333, 0.2214], ["Si", 0.5, 1.0, 0.2214], ["Si", 0.6667, 0.3333, 0.2214], ["Si", 0.8333, 0.6667, 0.2214], ["Si", 0.8333, 0.1667, 0.2214], ["C", 0.1667, 0.6667, 0.2352], ["C", 0.3333, 0.0, 0.2352], ["C", 0.1667, 0.1667, 0.2352], ["C", 0.3333, 0.5, 0.2352], ["C", 0.5, 0.8333, 0.2352], ["C", 0.5, 0.3333, 0.2352], ["C", 0.6667, 0.6667, 0.2352], ["C", 0.8333, 0.0, 0.2352], ["C", 0.6667, 0.1667, 0.2352], ["C", 0.8333, 0.5, 0.2352], ["C", 0.0, 0.8333, 0.2352], ["C", 0.0, 0.3333, 0.2352], ["H", 0.1667, 0.6667, 0.2587], ["H", 0.3333, 0.0, 0.2587], ["H", 0.1667, 0.1667, 0.2587], ["H", 0.3333, 0.5, 0.2587], ["H", 0.5, 0.8333, 0.2587], ["H", 0.5, 0.3333, 0.2587], ["H", 0.6667, 0.6667, 0.2587], ["H", 0.8333, 0.0, 0.2587], ["H", 0.6667, 0.1667, 0.2587], ["H", 0.8333, 0.5, 0.2587], ["H", 0.0, 0.8333, 0.2587], ["H", 0.0, 0.3333, 0.2587], ["Ta", 0.518, 0.3567, 0.9373], ["O", 0.0538, 0.0126, 0.7872], ["O", 0.4873, 0.4858, 0.6353], ["O", 0.1693, 0.8376, 0.6389], ["Ta", 0.1965, 0.3771, 0.8305], ["O", 0.1736, 0.338, 0.6393], ["O", 0.0413, 0.6384, 0.6876], ["O", 0.7995, 0.3454, 0.6849], ["Ta", 0.0218, 0.341, 0.937], ["Ta", 0.0688, 0.0865, 0.7179], ["Ta", 0.189, 0.8375, 0.8832], ["O", 0.6758, 0.4732, 0.9148], ["O", 0.5421, 0.9565, 0.8157], ["In", 0.7802, 0.7401, 0.8418], ["In", 0.5981, 0.4193, 0.7232], ["O", 0.9833, 0.9964, 0.965], ["N", 0.7026, 0.4483, 0.7984], ["O", 0.6765, 0.9854, 0.9166], ["Ta", 0.8588, 0.5499, 0.6725], ["O", 0.7136, 0.5282, 0.8554], ["O", 0.1102, 0.2257, 0.7483], ["O", 0.6778, 0.8472, 0.9635], ["O", 0.0216, 0.6808, 0.8956], ["O", 0.3759, 0.3482, 0.9096], ["In", 0.2525, 0.756, 0.6687], ["O", 0.8469, 0.9559, 0.8532], ["O", 0.8108, 0.304, 0.8161], ["O", 0.8702, 0.3603, 0.9171], ["O", 0.8783, 0.9874, 0.7422], ["O", 0.4784, 0.9868, 0.9631], ["O", 0.8493, 0.6711, 0.9635], ["O", 0.3629, 0.5279, 0.8531], ["In", 0.0485, 0.0538, 0.8786], ["O", 0.8263, 0.1419, 0.6379], ["O", 0.3367, 0.6654, 0.9639], ["N", 0.5477, 0.0738, 0.715], ["O", 0.4987, 0.0026, 0.6402], ["N", 0.2583, 0.9099, 0.7844], ["O", 0.6721, 0.3439, 0.6381], ["In", 0.566, 0.1742, 0.669], ["O", 0.018, 0.6104, 0.7787], ["In", 0.9836, 0.3219, 0.6629], ["In", 0.8844, 0.5629, 0.9309], ["N", 0.6723, 0.8339, 0.6931], ["O", 0.1851, 0.2261, 0.6901], ["O", 0.4731, 0.6553, 0.9071], ["Ta", 0.8503, 0.4218, 0.78], ["N", 0.3449, 0.1739, 0.9632], ["O", 0.6066, 0.5983, 0.7482], ["O", 0.0003, 0.4876, 0.9636], ["Ta", 0.3164, 0.0128, 0.9406], ["O", 0.3414, 0.1901, 0.6378], ["O", 0.1802, 0.9861, 0.9105], ["In", 0.2085, 0.6921, 0.8058], ["O", 0.6042, 0.8355, 0.749], ["O", 0.6827, 0.8403, 0.6369], ["O", 0.1163, 0.4936, 0.825], ["In", 0.6258, 0.6487, 0.6646], ["O", 0.4582, 0.285, 0.7554], ["In", 0.6792, 0.1754, 0.9083], ["Ta", 0.0405, 0.8341, 0.7817], ["O", 0.4745, 0.2895, 0.6874], ["N", 0.8208, 0.6497, 0.6404], ["O", 0.1827, 0.0095, 0.7295], ["O", 0.165, 0.4699, 0.9104], ["O", 0.4899, 0.1691, 0.9178], ["O", 0.9785, 0.1644, 0.9159], ["Ta", 0.9626, 0.127, 0.7775], ["O", 0.1738, 0.9764, 0.8563], ["N", 0.9083, 0.1508, 0.6937], ["O", 0.6173, 0.692, 0.8096], ["O", 0.9813, 0.0018, 0.6382], ["O", 0.3252, 0.6579, 0.6388], ["Ta", 0.6762, 0.355, 0.8377], ["O", 0.4236, 0.5092, 0.6871], ["O", 0.4789, 0.2273, 0.8337], ["O", 0.884, 0.8833, 0.908], ["In", 0.4874, 0.8478, 0.708], ["O", 0.5024, 0.4867, 0.9645], ["Ta", 0.3446, 0.3378, 0.6661], ["O", 0.6592, 0.3369, 0.9644], ["In", 0.3569, 0.0104, 0.8252], ["O", 0.6987, 0.2041, 0.8632], ["O", 0.9047, 0.7658, 0.7508], ["O", 0.8849, 0.2563, 0.7645], ["In", 0.3852, 0.0682, 0.7465], ["O", 0.9372, 0.9116, 0.6937], ["In", 0.771, 0.0929, 0.8348], ["Ta", 0.8444, 0.9783, 0.936], ["O", 0.987, 0.4889, 0.6385], ["O", 0.3414, 0.8692, 0.9099], ["In", 0.519, 0.4628, 0.7862], ["O", 0.1803, 0.8532, 0.9647], ["O", 0.7755, 0.9884, 0.7943], ["O", 0.9545, 0.7616, 0.8174], ["O", 0.267, 0.8011, 0.8479], ["In", 0.7782, 0.2048, 0.7226], ["Ta", 0.3331, 0.4822, 0.8931], ["Ta", 0.8383, 0.9801, 0.6675], ["O", 0.0105, 0.2093, 0.8164], ["In", 0.483, 0.8118, 0.9355], ["O", 0.7645, 0.3875, 0.7427], ["Ta", 0.751, 0.7742, 0.7289], ["Ta", 0.567, 0.8202, 0.7907], ["N", 0.751, 0.6079, 0.6994], ["O", 0.8534, 0.1701, 0.9634], ["O", 0.3736, 0.6887, 0.7849], ["O", 0.3139, 0.3759, 0.8012], ["O", 0.1544, 0.3376, 0.965], ["O", 0.164, 0.274, 0.8674]]}, "definitions": "The barrier for holes is the channel's valence edge less the insulator's, and that for electrons is the insulator's conduction edge less the channel's. By our own rule, the glass's valence edge passes over one filled level for every 20 anions, which in oxides usually puts it 0.2 to 0.7 eV under the highest, and with nitrogen can put it further. Its conduction edge passes over up to as many empty levels that are spread over fewer than ten atoms.", "notes_on_the_results": {"known_limit": "Against 12 measured cases on GaN and SiC, ten of this method's conduction edges were within about 0.8 eV, as often high as low. MgO's was about 3 eV too low, and that of an oxide of Al and Ti 1.5 eV too high. So a change in the barrier for electrons between insulators was no better than predicting none. "}, "run_times": ["r²SCAN and HSE06 on the channel's crystal (8 atoms): 8 s on 16 vCPUs (Intel Xeon).", "melt, quench and vibrations of the glass with PET-MAD, 6 runs (105 atoms): 2,092 to 3,277 s each on 4 vCPUs (AMD EPYC).", "r²SCAN relaxation of the glass in the DFT code, 6 runs (105 atoms): 277 to 630 s each on 16 vCPUs (AMD EPYC, Intel Xeon).", "levels of the glass in the DFT code, once with HSE06 and twice with dielectric-dependent PBE0, 6 runs (105 atoms): 252 to 620 s each on 16 vCPUs (AMD EPYC, Intel Xeon).", "melt and quench of the insulator on the channel with PET-MAD, 10 runs (278 atoms): 960 to 1,869 s each on 16 vCPUs (AMD EPYC, Intel Xeon).", "r²SCAN relaxation of the stack in the DFT code, 10 runs (374 atoms): 170 to 599 s each on 16 vCPUs (AMD EPYC, Intel Xeon)."]}